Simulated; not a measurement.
{"formula": "BaPd(PO4)2", "space_group": "C2/m", "property": "elastic stiffness", "method": {"name": "r²SCAN, from the stresses under strains of about 1% with the atoms relaxed, at 0 K", "program": "dft", "known_error": "In our tests of r²SCAN on semiconductors and insulators without moments, the bulk modulus was typically 6% from the measured one (167 crystals), and the shear modulus 4%, mostly too high (57)."}, "notes": ["The constants are the independent ones, in Voigt's notation, with x along a and y in the plane of a and b.", "The first three moduli are a polycrystal's, as Hill's means of Reuss's and Voigt's bounds, and they give the sound speeds and the Debye temperature. The hydrostatic bulk modulus is a single crystal's, in the limit of zero pressure. The minimum conductivity is Cahill's estimate of what vibrations alone would carry in the same solid fully disordered, at high temperature, and isn't the crystal's.", "An elastically stable crystal can still have unstable vibrations.", "The remaining notes are on the crystal's structure and ground state.", "In our tests on compounds of Rh, Ir, Pd, Pt or Au with oxygen or a halogen, the gap in r²SCAN was typically 30 to 50% narrower than HSE06's, which may itself be too wide."], "values": {"bulk_modulus_GPa": 73.2, "shear_modulus_GPa": 41.3, "young_modulus_GPa": 104, "poisson_ratio": 0.26, "elastically_stable": true, "elastic_constants_GPa": {"C11": 107, "C12": 41.5, "C13": 26.9, "C22": 213, "C23": 79.0, "C33": 130, "C44": 37.2, "C55": 37.6, "C66": 42.5, "C15": -14.2, "C25": -14.3, "C35": -20.0, "C46": -10.2}, "density_g_per_cm3": 4.47, "hydrostatic_bulk_modulus_GPa": 63.6, "bulk_modulus_bounds_GPa": [63.6, 82.8], "shear_modulus_bounds_GPa": [39.0, 43.6], "universal_anisotropy_index": 0.9, "bulk_over_shear_modulus": 1.77, "young_moduli_along_x_y_z_GPa": [94.8, 159, 94.6], "linear_compressibilities_along_x_y_z_per_TPa": [8.21, 1.22, 6.3], "longitudinal_sound_speed_km_per_s": 5.35, "transverse_sound_speed_km_per_s": 3.04, "mean_sound_speed_km_per_s": 3.38, "debye_temperature_K": 423, "minimum_lattice_thermal_conductivity_W_per_m_K": 1.1}, "structure": {"cell": {"a": 7.972, "b": 5.216, "c": 7.779, "beta": 95.59}, "sites": [["Ba", "2a", 0, 0, 0], ["Pd", "2c", 0, 0, 0.5], ["P", "4i", 0.3747, 0, 0.6963], ["O", "4i", 0.2471, 0, 0.5371], ["O", "4i", 0.3152, 0, 0.8753], ["O", "8j", 0.0098, 0.2577, 0.3118]], "relaxed_in": "r²SCAN", "starting_structure": "a calculated one from the Open Quantum Materials Database"}, "ground_state": {"method": "r²SCAN", "program": "dft", "energy_above_hull_meV_per_atom": 2, "magnetic_order": "none"}, "run_times": {"this_property": ["r²SCAN relaxation in a fixed cell for the elastic constants, 9 runs (12 atoms, 108 k-points): from 6 s (1 step) to 17 s (6 steps) on 16 vCPUs (AMD EPYC), summing to 2.0 min."]}}